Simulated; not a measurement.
{"defect": "a dangling bond on As, backed by two Ga and one As", "passivant": "OH", "place": "1.2 Å into the GaAs from interface 2, the lower As-terminated (001) face of GaAs under Al₂O₃", "stack": "Al₂O₃ on As-terminated GaAs(001)", "series": ["one dangling bond's passivants (at H108, a dangling bond on As, backed by two Ga and one As) in a stack of Al₂O₃ on As-terminated GaAs(001), by the passivant", "OH on the dangling bonds in a stack of Al₂O₃ on As-terminated GaAs(001)"], "model": "The clean cell has 242 atoms and is 11.3 × 11.3 Å in the plane. It repeats 19 Å of GaAs and 12 Å of amorphous Al₂O₃, with no vacuum. The cell is a periodic stack of 19 Å of GaAs(001), at its own r²SCAN lattice in the plane, and 12 Å of amorphous Al₂O₃, of about 3.1 g/cm³. The channel's two faces have 12 As–Al and 4 As–H bonds, and 4 As–As between their own atoms. The film has just enough oxygen to close every shell. The learned potentials NEP89 and PET-MAD melted the film and cooled it over about 110 ps, with restraints that kept the faces' chosen bonds, the layers and a small dipole, and kept it from crystallising. It was chosen from several such quenches for a clean gap and a weak field in the channel, in r²SCAN. r²SCAN made and undid 24 defects in it, to let it settle, and relaxed its atoms and its period. A real interface has many local structures, and this is only one model. Its faces' As was allowed to bond to the film's metal but not to O, which sets a large dipole. Eight As atoms there are threefold. In HSE06 the film's bands, and probably its defects' levels with them, lie 1.0 eV lower against the channel than on a cation-terminated (001) face, and the barrier for electrons is 0.4 eV in place of 1.4. Measured barriers are nearer the latter.", "method": "Plane-wave PAW DFT in our DFT code, with waves that fade out about a cutoff of 510 eV and end at 561, the one k-point (¼, ¼, ¼) and 0.01 eV of Gaussian smearing. The meta-GGA r²SCAN and the screened hybrid HSE06 each relaxed all the atoms, at a fixed lattice. The learned potential PET-MAD, which knows no charge, relaxed 12 starts of the bare defect and 54 with the passivant, and proposed their forms. Rough neutral single points, and then the relaxed states' orbitals, suggested which charges could be stable with the Fermi level between about -1.6 and 1.8 eV on HSE06's scale below. No charge past ±4 was tried, nor past ±2 in a cell that differs from the clean one only by an O atom or an added H. r²SCAN relaxed the likeliest forms, and any that were built by rule, with the charge +1, 0 or −1 when bare and 0, −1 or −2 with the passivant. In each charge that the passivated one held, it also relaxed any new form among the lowest two that another learned potential found from those forms and 32 or more distortions. For the passivated defect that search had two rounds, whose starts and forms are counted together, repeats included. The second had more and other distortions, and handed up to twice as many forms to r²SCAN. HSE06 relaxed the lowest of them, and further starts. Each charge's lowest state was then solved again with a free spin and a search for lower electronic states. A charge counts only if it stays at the defect, and its periodic images are removed by this study's own solution of Komsa and Pasquarello's model for layered dielectrics. The single points are only of the charges that HSE06 holds. So small a cell can't show a shallow level. A layer's band edges are calculated apart, in the same functional on a k-mesh, and lined up by the potential at its inner atoms. They are the bulk material's, and lack a thin layer's confinement, though a monolayer's are those of the lone sheet. A crystal's have r²SCAN's shift from spin–orbit coupling, which nothing else has, and a glass's lie in the tails of its bands. No energy has vibrations or temperature.", "known_errors": "Against 10 measured activation energies of H₂'s reaction with dangling bonds and of the H's loss, with zero-point terms, HSE06 was 0.35 eV off on average (16% of their size). That missed our marks, but beat predicting no change between like cases. The others' mean misses were: HISS 0.36 eV (17%), r²SCAN 0.39 eV (18%). At the Si and Ge of a channel, its barriers counted from H₂ in the gas were on average 0.33 eV too low (21%), and its energies to free an H atom 0.48 eV too high (18%). Some of the measured barriers count from H₂ dissolved in the oxide, which could move that first error by 0.1 eV (6%) either way. Those are all in Si, SiGe, SiC or SiO₂, and no other material's, passivant's or step's energy was checked. r²SCAN's anharmonic X–H stretches were on average 2.6% from 12 measured ones, some of them on free surfaces. That failed our check, as it did no better between like cases than predicting no change. Against 10 measured levels of dangling bonds at Si and SiC under SiO₂, HSE06 was 0.58 eV off on average (28% of the gap). That failed our check, as it did no better between like cases than predicting no change. On Si its +1/0 levels were on average 0.31 eV too low (28%), and its 0/−1 levels 0.13 eV too high (12%). On SiC those of a C adatom over a second-layer C, which may not be the measured centre, were 2.01 eV too high (62%). Against 46 measured levels of main-group defects in bulk crystals, placed in the middle of such stacks' channels, HSE06 gave a value for 43, and was 0.13 eV off on average (7% of the gap). That missed our marks, but beat predicting no change between like cases. Against 24 measured levels of transition metals placed likewise, HSE06 was 0.18 eV off on average (13% of the gap). That passed our check. Against 9 measured levels in insulators, which are less surely assigned, HSE06 gave a value for 7, and was 0.54 eV off on average (8% of the insulator's calculated gap), mostly too low. That missed our marks, but beat predicting no change between like cases. Against 36 measured valence offsets at insulators, HSE06 was 0.73 eV off on average (36% of their size), mostly too low. That missed our marks, but beat predicting no change between like cases. HSE06's isotropic hyperfine couplings were a median of 22% from 9 measured ones. That missed our marks, but beat predicting no change between like cases. This stack's HSE06 barrier for holes from GaAs into amorphous Al₂O₃, as a mean over its interfaces, is 1.01 eV (36%) over the median of 3 laboratories' measurements, which span 0.7 eV. This stack's HSE06 barrier for electrons from the valence edge of GaAs into amorphous Al₂O₃, as a mean over its interfaces, is 1.87 eV (54%) under the median of 2 laboratories' measurements. A 4×4 k-mesh moved r²SCAN's formation energies of seven defects by up to 0.03 eV (about 1%) in a stack on Si that is 12 Å wide, and a Si vacancy's by 0.18 eV (about 5%) in one of 11 Å. The search for forms had one round unless the method says two, and it can miss a lower one, above all in a glass. After one round, a harder search put some charge over 0.1 eV lower in r²SCAN in 18 of 70 random defects, by 0.55 eV on average (19% of those formation energies) and up to 1.3. After two, a third round did so in 8 of 50 others, by 0.47 eV on average (23% of those formation energies) and up to 1.0. A state with fewer than two unpaired electrons had our DFT code's light search for lower electronic states, and its standard one lowered none of 180 such states. In 139 defects, VASP's r²SCAN levels on the same structures differed by 0.02 eV on average (0.8% of the first layer's HSE06 gap). In 73 cases drawn at random, a wider search from another seed found a passivated form over 0.1 eV lower in r²SCAN for 21, by up to 3.44 eV (74% of its binding energy). In 69 cases, VASP's r²SCAN binding energy on the same structures differed by 0.03 eV on average (0.5%).", "notes": ["The stack was built round an H atom at this site, so a larger passivant may have less room than one that was there as the insulator grew.", "In each charge the search preferred forms in which the passivant stays as a cap on that atom. One with other bonds can be lower.", "In HSE06 the passivant isn't only a cap, as it also bonds to other atoms: in charge 0 and −1, Al179. Such a charge's energies aren't those of one bond.", "In HSE06's charge −2 the passivant has left the defect's own atoms, and bonds to Al118, Al179 and Al211.", "Where a charge has rebonded, that goes into its binding and reaction energies too.", "Bare: None of the other charges that were tried gave HSE06 a deep level in that range. This cell can't show a shallow level.", "With the passivant: In HSE06's charge −2 every held start rebonded, so that the defect left the site at which it was made, or spread into the glass. A level to a charge that stayed includes that rearrangement, which needn't be undone when the carrier returns.", "With the passivant: In r²SCAN charge −1 lies 1.26 eV lower, by its relaxation alone, once the defect has moved to a site nearby, which isn't counted here.", "With the passivant: In charge −2 it lies 0.2 Å into the amorphous Al₂O₃ from interface 2, the lower As-terminated (001) face of GaAs under Al₂O₃.", "With the passivant: At a level outside the gap of GaAs, one of the two charges would in time give its carrier to those bands. It stays at the defect here, since this thin cell's gap is wider or its own atoms hold it."], "conventions": "Edges, levels and orbitals count from each functional's own valence edge of GaAs, where that layer comes nearest to the bare defect. A built-in field makes that edge vary with depth, which moves any energy that changes the charge. A binding energy is what it takes to remove the passivant, and a reaction energy is negative where passivation gives energy off. An energy at an edge or at mid-gap has the Fermi level there in GaAs, and each defect in its lowest held charge. Atoms keep their numbers in the clean stack, added ones follow those, and z runs across the layers. Each near atom is at its periodic image nearest the defect, so a bond may cross the cell's edge. An IAO charge is an atom's charge in our DFT code's intrinsic atomic orbitals.", "band_edges_eV": {"HSE06": {"GaAs": {"valence": 0.0, "conduction": 1.25}, "amorphous Al₂O₃": {"valence": -3.65, "conduction": 1.79}}, "HISS": {"GaAs": {"valence": 0.0, "conduction": 1.62}, "amorphous Al₂O₃": {"valence": -4.22, "conduction": 2.28}}, "TASK": {"GaAs": {"valence": 0.0, "conduction": 1.56}, "amorphous Al₂O₃": {"valence": -3.36, "conduction": 2.75}}, "r²SCAN": {"GaAs": {"valence": 0.0, "conduction": 0.85}, "amorphous Al₂O₃": {"valence": -3.06, "conduction": 1.32}}, "G₀W₀ from HSE06, in the bulk crystal, on HSE06's scale, with no like correction to the defect's levels": {"known_error": "G₀W₀'s edges aren't shown to be better than the hybrids'. It has no vertex terms or vibrations, its gap of Si is 1.41 eV, or 26% over the 1.12 measured at room temperature, and a start from r²SCAN made seven crystals' gaps 6 to 15% narrower.", "GaAs": {"valence": -0.58, "conduction": 0.91}}}, "binding_energy_eV": {"against a free OH radical": {"with both in charge −1": {"HSE06": 2.07, "HISS": 2.11, "r²SCAN": 2.34}, "at the valence edge": {"HSE06": 3.34, "HISS": 3.59, "r²SCAN": 3.65}, "at mid-gap": {"HSE06": 3.81, "HISS": 3.88, "r²SCAN": 4.08}, "at the conduction edge": {"HSE06": 4.43, "HISS": 4.69, "r²SCAN": 4.51}}}, "reaction_energy_at_mid-gap_eV": {"exchanging atoms with O₂ molecules and H₂ molecules": {"HSE06": -3.42, "HISS": -3.65, "r²SCAN": -3.63}, "from H₂O, giving off 1/2 H₂": {"r²SCAN": -1.14}}, "effect on the gap of GaAs": {"bare, it has the charge −1 across the gap, as a fixed charge or an ionised acceptor; with the passivant, it has a deep level in the gap, with a charge that has rebonded": ["HSE06", "HISS"], "bare, it has the charge −1 across the gap, as a fixed charge or an ionised acceptor; with the passivant, it has the charge −2 across the gap, as a fixed charge or an ionised acceptor": ["TASK", "r²SCAN"]}, "lowest_held_charges_as_the_Fermi_level_rises_through_that_gap": {"bare": {"HSE06": ["−1"], "HISS": ["−1"], "TASK": ["−1"], "r²SCAN": ["−1"]}, "passivated": {"HSE06": ["0", "−2"], "HISS": ["0", "−2"], "TASK": ["−2"], "r²SCAN": ["−2"]}}, "charge_transition_levels_eV": {"bare": "No deep level was found.", "passivated": {"0/−1, which are never the lowest together in HSE06": {"HSE06": 1.27, "HISS": 1.47, "TASK": 1.25, "r²SCAN": 0.95}, "0/−2": {"HSE06": 0.08, "HISS": 0.26, "TASK": -0.14, "r²SCAN": -0.18}, "−1/−2, which are never the lowest together in HSE06": {"HSE06": -1.11, "HISS": -0.96, "TASK": -1.54, "r²SCAN": -1.31}}}, "agreement_of_the_functionals": {"spread_of_the_binding_energy_at_mid-gap": "0.27 eV, or 7% of HSE06's binding energy", "all_give_the_reaction_with_the_elements_one_sign": true}, "bare_at_mid-gap_in_HSE06": [{"charge": "−1", "net_spin_moment_mu_B": 0, "atoms": [{"atom": "As5", "bonds_angstrom": {"Ga14": 2.481, "As4": 2.483, "Ga13": 2.541}, "bond_angles_degrees": [98.6, 102.3, 107.4], "iao_charge": -0.1, "iao_charge_in_the_clean_stack": 0.18}], "largest_move_of_a_host_atom_angstrom": {"within 5 Å": 0.51, "beyond": 0.1}, "included_correction_for_periodic_images_eV": 0.05}], "passivated_in_HSE06": [{"charge": "0", "net_spin_moment_mu_B": 0, "atoms": [{"atom": "O243", "bonds_angstrom": {"H244": 0.993, "As5": 1.92, "Al179": 2.029}, "bond_angles_degrees": [102.3, 106.3, 137.5], "iao_charge": -0.67}, {"atom": "H244", "bonds_angstrom": {"O243": 0.993}, "iao_charge": 0.37}, {"atom": "As5", "bonds_angstrom": {"O243": 1.92, "As4": 2.448, "Ga13": 2.546, "Ga14": 2.561}, "bond_angles_degrees": [89.9, 104.2, 108.1, 110.1, 116.0, 125.5], "iao_charge": 0.45, "iao_charge_in_the_clean_stack": 0.18}], "new_bonds_angstrom": {"As5–O243": 1.92, "Al179–O243": 2.03, "O243–H244": 0.99}, "largest_move_of_a_host_atom_angstrom": {"within 5 Å": 0.19, "beyond": 0.11}, "localised_orbitals": [{"eV": 1.89, "spin": "both", "filling": 0.0, "share_on_the_near_atoms": 0.42, "largest_shares": {"As5": 0.15, "As8": 0.04, "O243": 0.04, "As4": 0.04}}], "included_correction_for_periodic_images_eV": -0.01}, {"charge": "−1", "net_spin_moment_mu_B": 1, "atoms": [{"atom": "O243", "bonds_angstrom": {"H244": 0.994, "As5": 1.924, "Al179": 2.019}, "bond_angles_degrees": [102.7, 106.8, 138.6], "iao_charge": -0.68}, {"atom": "H244", "bonds_angstrom": {"O243": 0.994}, "iao_charge": 0.37}, {"atom": "As5", "bonds_angstrom": {"O243": 1.924, "As4": 2.433, "Ga14": 2.534, "Ga13": 2.539}, "bond_angles_degrees": [91.0, 103.8, 106.4, 111.0, 114.7, 126.5], "iao_charge": 0.45, "iao_charge_in_the_clean_stack": 0.18}, {"atom": "As1", "bonds_angstrom": {"Ga10": 2.418, "Al162": 2.469, "Ga9": 2.554}, "bond_angles_degrees": [102.4, 107.8, 139.2], "iao_charge": -0.21, "iao_charge_in_the_clean_stack": -0.12}], "new_bonds_angstrom": {"As5–O243": 1.92, "Al179–O243": 2.02, "O243–H244": 0.99}, "largest_move_of_a_host_atom_angstrom": {"within 5 Å": 0.2, "beyond": 0.15}, "hirshfeld_spins": {"As1": 0.29, "As8": 0.19, "Al211": 0.07, "Ga10": 0.05}, "hyperfine_couplings_MHz": [{"atom": "As8", "isotope": "As-75", "isotropic": 943.2, "principal_values": [887.9, 893.2, 1048.3]}, {"atom": "As1", "isotope": "As-75", "isotropic": 661.5, "principal_values": [559.8, 565.4, 859.2]}, {"atom": "As7", "isotope": "As-75", "isotropic": 231.8, "principal_values": [227.8, 231.5, 236.0]}, {"atom": "Ga10", "isotope": "Ga-69", "isotropic": 173.7, "principal_values": [165.4, 168.7, 187.0]}], "localised_orbitals": [{"eV": 0.97, "spin": "up", "filling": 1.0, "share_on_the_near_atoms": 0.39, "largest_shares": {"As1": 0.24, "As8": 0.19, "Al211": 0.06, "As7": 0.04}}], "included_correction_for_periodic_images_eV": 0.04}, {"charge": "−2", "net_spin_moment_mu_B": 0, "atoms": [{"atom": "O243", "bonds_angstrom": {"H244": 1.004, "Al211": 1.9, "Al179": 1.967, "Al118": 2.138}, "bond_angles_degrees": [89.0, 90.0, 113.7, 117.3, 119.1, 120.4], "iao_charge": -0.75}, {"atom": "H244", "bonds_angstrom": {"O243": 1.004}, "iao_charge": 0.36}, {"atom": "As5", "bonds_angstrom": {"As4": 2.466, "Ga14": 2.477, "Ga13": 2.548}, "bond_angles_degrees": [100.2, 104.0, 110.3], "iao_charge": -0.13, "iao_charge_in_the_clean_stack": 0.18}, {"atom": "O150", "bonds_angstrom": {"Al117": 1.782, "Al173": 1.79, "Al169": 1.838}, "bond_angles_degrees": [98.5, 110.2, 142.9], "iao_charge": -0.92, "iao_charge_in_the_clean_stack": -0.91}, {"atom": "Al211", "bonds_angstrom": {"O198": 1.811, "O240": 1.88, "O243": 1.9, "As8": 2.486}, "bond_angles_degrees": [78.4, 83.5, 98.0, 112.3, 113.9, 146.4], "iao_charge": 0.96, "iao_charge_in_the_clean_stack": 1.03}, {"atom": "Al179", "bonds_angstrom": {"O200": 1.724, "O235": 1.814, "O130": 1.872, "O243": 1.967, "O198": 2.158}, "iao_charge": 1.25, "iao_charge_in_the_clean_stack": 1.29}, {"atom": "O240", "bonds_angstrom": {"Al118": 1.811, "Al211": 1.88, "Al169": 1.994, "Al173": 2.027}, "bond_angles_degrees": [87.5, 95.4, 95.8, 101.6, 117.4, 160.3], "iao_charge": -0.89, "iao_charge_in_the_clean_stack": -0.89}], "new_bonds_angstrom": {"Al117–O150": 1.78, "Al118–O243": 2.14, "Al169–O240": 1.99, "Al173–O240": 2.03, "Al179–O243": 1.97, "Al211–O243": 1.9, "O243–H244": 1.0}, "broken_bonds_angstrom": {"O150–Al211": 3.11, "Al179–O240": 3.14}, "largest_move_of_a_host_atom_angstrom": {"within 5 Å": 1.68, "beyond": 0.26}, "included_correction_for_periodic_images_eV": 0.19, "near_atoms_angstrom": {"As5": [-0.67, -0.31, 0.58], "H244": [1.44, 0.85, -1.24], "O243": [1.34, 0.11, -1.91], "Al211": [1.31, -1.67, -1.25], "Al179": [-0.5, -0.13, -2.56], "Ga14": [1.11, -1.16, 2.07], "Ga13": [-1.85, 1.68, 1.65], "O130": [-1.13, 1.61, -2.29], "O198": [-0.22, -2.21, -2.07], "As4": [-2.45, -2.01, 0.75], "O235": [-2.22, -0.62, -2.32], "As6": [2.28, 2.62, 0.01], "As8": [2.94, -2.11, 0.57], "Al224": [-2.49, -2.25, -1.64], "O240": [2.06, -1.92, -2.96], "Al153": [-0.48, 3.24, -2.6], "O200": [-0.28, -0.23, -4.27], "As23": [-0.22, -2.66, 3.45], "Al118": [3.01, -0.39, -3.16], "As18": [-3.19, 0.31, 3.26], "O202": [1.17, 3.76, -2.44], "Al169": [0.68, -3.32, -3.27], "O150": [2.22, -4.21, -2.81], "Al173": [3.64, -3.17, -3.11], "Al117": [1.62, 5.46, -2.97]}}], "hydrogen's_vibrations_in_r²SCAN": {"charge": "−2", "stretches_with_only_that_bond's_atoms_moving_per_cm": [{"bond": "O243–H244", "length_angstrom": 1.015, "with_H": {"harmonic": 2723}, "with_D": {"harmonic": 1983}}]}, "higher_forms_with_the_passivant": {"charge 0": {"HSE06": [{"eV_higher": 0.2, "net_spin_moment_mu_B": 0, "new_bonds_angstrom": {"As5–O243": 2.0, "Al117–O150": 2.02, "Al179–O243": 2.2, "Al211–O243": 1.89, "O243–H244": 1.01}, "broken_bonds_angstrom": {"O150–Al211": 3.05}}], "r²SCAN": [{"eV_higher": 0.17, "net_spin_moment_mu_B": 0, "new_bonds_angstrom": {"As5–O243": 2.02, "Al117–O150": 2.03, "Al179–O243": 2.18, "Al211–O243": 1.89, "O243–H244": 1.02}, "broken_bonds_angstrom": {"O150–Al211": 3.04}}]}}, "run_times": ["r²SCAN relaxation in our DFT code, 16 runs (241 to 243 atoms): 146 to 770 s each on 16 vCPUs (AMD EPYC, Intel Xeon).", "search of the defect's forms with the learned potential PET-MAD, 3 runs (241 to 243 atoms): 129 to 400 s each on 16 vCPUs (AMD EPYC, Intel Xeon).", "r²SCAN single point with a search for lower states in our DFT code, 5 runs (241 to 243 atoms): 100 to 253 s each on 32 vCPUs (AMD EPYC, AMD EPYC 9755).", "r²SCAN rough single points on the proposed forms in our DFT code, 5 runs (241 to 243 atoms): 44 to 378 s each on 16 vCPUs (AMD EPYC, Intel Xeon).", "r²SCAN relaxation in our DFT code (241 atoms): 24 s on one H100.", "HSE06 relaxation in our DFT code (242 atoms): 32 s on one H200.", "HSE06 single point with a search for lower states in our DFT code (242 atoms): 48 s on one H200.", "HSE06 relaxation in our DFT code, 6 runs (241 to 243 atoms): 258 to 2,180 s each on 32 vCPUs (AMD EPYC, AMD EPYC 9755, Intel Xeon).", "HSE06 relaxation in our DFT code (241 atoms): 36 s on one H100.", "HSE06 single point with a search for lower states in our DFT code, 4 runs (241 to 243 atoms): 1,109 to 1,773 s each on 32 vCPUs (AMD EPYC, AMD EPYC 9755, Intel Xeon).", "HISS single point with a search for lower states in our DFT code (241 atoms): 62 s on one H100.", "HISS single point with a search for lower states in our DFT code (242 atoms): 74 s on one H200.", "TASK single point with a search for lower states in our DFT code (241 atoms): 14 s on one H100.", "TASK single point with a search for lower states in our DFT code, 4 runs (242 to 243 atoms): 99 to 183 s each on 32 vCPUs (AMD EPYC).", "relaxations with a learned potential, and not DFT, 6 runs (243 atoms): 7 to 18 s each on one shared H100.", "HISS single point with a search for lower states in our DFT code, 3 runs (243 atoms): 1,096 to 1,422 s each on 32 vCPUs (AMD EPYC, AMD EPYC 9755).", "r²SCAN displacements of hydrogen in our DFT code (243 atoms): 433 s on 16 vCPUs (AMD EPYC)."]}